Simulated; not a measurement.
{"property": "binding energies and charge levels of a defect pair", "host": "crystalline InGaZnO₄, with Ga and Zn ordered in rows", "formula": "InGaZnO4", "space_group": "P2/m", "defect": "Hf on a site of In next to a vacancy of In", "symbol": "Hf_In–v_In", "method": "The defects' values and the gaps are calculated by DFT, and not measured. The main ones are the hybrid HSE06's, with PBE0's and r²SCAN's beside them where those were obtained. The program is the DFT code, a plane-wave PAW code, at 420 eV, with one mean-value k-point in each supercell. In every functional the cell is held at r²SCAN's lattice, and the host's sites and the distances between them are r²SCAN's. At each charge r²SCAN relaxed many starts in the small cell (sites, bonds made or broken, spins and random moves), and the best of those in the main cell. HSE06 then relaxed the best few at the charges that might be stable, with further starts where a carrier might settle on one atom. PBE0, whose gap is wider, relaxed HSE06's lowest states again. Charged cells have Kumagai and Oba's correction (Phys. Rev. B 89, 195205), by our own code, with the static permittivity. Band edges are the perfect crystal's in the same functional, a hybrid's from a coarse mesh plus r²SCAN's change to a fine one, and they aren't shifted to the measured gap. As a check of the size, r²SCAN's lowest structures were relaxed again in the large cell. There is no spin–orbit coupling, dispersion term or vibrational energy. Each run's spin is collinear and fixed. Open shells with no net spin were tried only on dangling bonds in a covalent crystal, or where some moments had turned over by themselves. Holes on separate anions were mostly tried only with parallel spins, so their net spin is undecided.", "known_error": "Against 60 measured levels of pairs, most of them in Si and none a deep one in an oxide, this method's HSE06 missed by 0.09 eV on average and by at most 0.42, so close levels or spins may be in the wrong order, and 14 of the 60 came out metastable or at or beyond a band's edge. Against 18 measured binding energies HSE06 missed by 0.21 eV on average and by at most 0.74, nearly always binding too strongly. Other functionals' values weren't checked against measurements. Levels in wide-gap oxides and nitrides are probably less sure, since they move with the share of exact exchange. The large cell moved about 95% of r²SCAN's levels and bindings by 0.09 eV or less, though it tends to move a layered host's further. Searching 61 defects again, with three times the random moves, found a lower state in HSE06 for 5 of them, by 0.2 to 0.5 eV, and at 7 of 183 stable charges.", "definitions": "The two parts are nearest neighbours of their kinds of site, and an interstitial lies beside its partner or on an atom beside it. A binding energy is the separate parts' energy less the pair's, so it's positive where they attract. At a fixed charge the parts share it in the cheapest way that their counted states allow, which may leave a hole (h⁺) or an electron (e⁻) to the crystal. At a given Fermi level each has its own stable charge, and electrons come and go at that level. A neutral defect is the lowest of its neutral state and its charged ones with their carriers given to the crystal, at the band's edge or self-trapped. Each charge has the lowest sites, shape and spin that were found for it, so a level may join states on unlike sites. Levels are thermodynamic. Stable charges, structures and unlabelled values are HSE06's. A level at or just beyond an edge is of a localised state, and may lie inside the real gap, above all where HSE06's is too narrow. Another functional's values are for the same charges, from its own valence band, and may lie outside its own gap. They're left out where no such state was obtained in it, or its lowest isn't counted. A state isn't counted if a carrier has over 30% of its weight spread on the far half of the atoms, so shallow, hydrogen-like levels are missing, and such a donor or acceptor shows as charged across the gap. Nor is one in which the host breaks down at an extreme charge, by joining its anions with more holes than the parts bring or by further atoms leaving their sites, though most that have a milder charge's shape do count, as do most pairs with v_O at +2. Such states weren't searched in full. A state's energy is its cell's less the perfect cell's, with its electrons exchanged at the valence band's top and no reservoir for its atoms. Its nearest atoms are in Å from its middle. An atom's moment is the spin in its share of the cell, which can be a neighbour's dangling bond's. A small v is a vacancy.", "notes_with_values_in_HSE06_unless_they_name_another_method": ["Some of these results are doubtful; see the notes after them."], "band_gap_eV": {"HSE06": 2.98, "PBE0": 3.68, "r2SCAN": 1.78}, "binding_energies": {"at_fixed_charge": [{"reaction": "Hf_In(+1) + v_In(0) → Hf_In–v_In(+1)", "binding_eV": {"HSE06": 0.66, "PBE0": 0.66, "r2SCAN": 0.66, "r2SCAN_in_the_large_cell": 0.54}}, {"reaction": "Hf_In(+1) + v_In(-2) → Hf_In–v_In(-1)", "binding_eV": {"HSE06": 1.17, "PBE0": 1.17, "r2SCAN": 1.14, "r2SCAN_in_the_large_cell": 1.11}}, {"reaction": "Hf_In(+1) + v_In(-3) → Hf_In–v_In(-2)", "binding_eV": {"HSE06": 1.38, "PBE0": 1.38, "r2SCAN": 1.4, "r2SCAN_in_the_large_cell": 1.37}}], "by_fermi_level_in_HSE06": [{"fermi_level": "the valence band's top", "reaction": "Hf_In(+1) + v_In(0) → Hf_In–v_In(+1)", "doubt": "Undecided, since in HSE06 it would move by +0.3 eV with the rearranged states that aren't counted.", "binding_eV": {"HSE06": 0.66}}, {"fermi_level": "mid-gap", "reaction": "Hf_In(+1) + v_In(-3) → Hf_In–v_In(-2)", "binding_eV": {"HSE06": 1.38}}, {"fermi_level": "the conduction band's bottom", "reaction": "Hf_In(+1) + v_In(-3) → Hf_In–v_In(-2)", "binding_eV": {"HSE06": 1.38}}], "between_neutral_defects_in_HSE06": {"binding_eV": {"HSE06": 2.16}, "with_their_carriers_in_the_crystal": ["Hf_In(+1)"]}}, "stable_charges_in_HSE06": [1, -1, -2], "charge_transition_levels": [{"transition": "(+1/-1)", "above_valence_band_eV": {"HSE06": 1.13, "PBE0": 1.5, "r2SCAN": 0.01, "r2SCAN_in_the_large_cell": -0.03}, "below_conduction_band_in_HSE06_eV": 1.86}, {"transition": "(-1/-2)", "above_valence_band_eV": {"HSE06": 1.24, "PBE0": 1.63, "r2SCAN": 0.45, "r2SCAN_in_the_large_cell": 0.45}, "below_conduction_band_in_HSE06_eV": 1.75}], "levels_of_metastable_charges_between": [{"transition": "(+1/0)", "above_valence_band_eV": {"HSE06": 1.48, "r2SCAN": -0.03}, "below_conduction_band_in_HSE06_eV": 1.5}, {"transition": "(0/-1)", "above_valence_band_eV": {"HSE06": 0.77, "r2SCAN": 0.06}, "below_conduction_band_in_HSE06_eV": 2.21}], "parts_alone": {"Hf_In": {"stable_charges_in_HSE06": [1], "charge_transition_levels": []}, "v_In": {"stable_charges_in_HSE06": [0, -2, -3], "charge_transition_levels": [{"transition": "(0/-2)", "above_valence_band_eV": {"HSE06": 1.38, "PBE0": 1.76, "r2SCAN": 0.25, "r2SCAN_in_the_large_cell": 0.26}, "below_conduction_band_in_HSE06_eV": 1.6}, {"transition": "(-2/-3)", "above_valence_band_eV": {"HSE06": 1.45, "PBE0": 1.84, "r2SCAN": 0.7, "r2SCAN_in_the_large_cell": 0.71}, "below_conduction_band_in_HSE06_eV": 1.53}], "levels_of_metastable_charges_between": [{"transition": "(0/-1)", "above_valence_band_eV": {"HSE06": 1.49, "PBE0": 1.86, "r2SCAN": 0.08, "r2SCAN_in_the_large_cell": 0.11}, "below_conduction_band_in_HSE06_eV": 1.49}, {"transition": "(-1/-2)", "above_valence_band_eV": {"HSE06": 1.27, "PBE0": 1.66, "r2SCAN": 0.43, "r2SCAN_in_the_large_cell": 0.41}, "below_conduction_band_in_HSE06_eV": 1.71}]}}, "states": [{"method": "HSE06", "charge": 2, "stable_for_fermi_levels_eV": null, "net_spin_μB": 0, "structure": "One Hf lies on a 6-fold site of In, with 6 O at 2.02 to 2.24 Å. A 6-fold site of In is empty, 3.18 Å from the Hf.", "energy_eV": {"HSE06": -4514.675}, "of_which_Kumagai_Oba_correction_eV": 0.126}, {"method": "HSE06", "charge": 1, "stable_for_fermi_levels_eV": [0.0, 1.13], "net_spin_μB": 1, "structure": "One O lies between the sites, with 1 O at 1.30 Å and 1 In at 2.26 Å. One Hf lies on a 6-fold site of In, with 6 O at 1.97 to 2.24 Å. A 6-fold site of In is empty, 1.61 Å from the O and 3.21 Å from the Hf. A 4-fold site of O is empty, 1.88 Å from the O and 5.05 Å from the Hf. The two empty sites are 2.15 Å apart. Those two atoms are 4.18 Å apart. Of the host's other atoms, these have drawn together: O–In from 3.38 to 2.31 Å. Its largest moments, in μB, are 0.55 on O and 0.41 on O.", "energy_eV": {"HSE06": -4517.787}, "of_which_Kumagai_Oba_correction_eV": 0.011, "nearest_atoms": ["O 0.92 0.77 -0.67", "Hf -2.99 -0.59 -0.11", "O -0.08 1.29 -1.33", "O -1.68 -1.58 -1.20", "O -1.73 0.45 1.09", "O -3.15 -2.44 0.90", "O -3.09 1.29 -1.12", "O -4.74 0.32 0.86", "In 2.01 2.50 0.29", "Zn 1.83 0.37 3.14", "O -4.70 -1.49 -1.25", "In 3.63 -0.65 -0.27", "O 0.19 -2.72 1.06", "O 2.12 -1.63 -1.31", "O 2.00 2.22 2.58", "O 3.44 1.36 -0.88", "Ga 0.19 1.29 -3.41", "O 0.17 -0.59 3.05", "O 3.54 -0.51 3.19", "In -1.54 2.31 0.04", "O 0.13 3.26 0.88"], "next_state_found": {"method": "HSE06", "higher_by_eV": {"HSE06": 0.12}, "net_spin_μB": 1, "structure": "One O lies between the sites, with 1 O at 1.30 Å and 1 In at 2.21 Å. One Hf lies on a 6-fold site of In, with 6 O at 1.97 to 2.24 Å. A 6-fold site of In is empty, 1.51 Å from the O and 3.22 Å from the Hf. A 4-fold site of O is empty, 1.89 Å from the O and 3.93 Å from the Hf. The two empty sites are 2.21 Å apart. Those two atoms are 4.20 Å apart. Of the host's other atoms, these have drawn together: In–O from 3.38 to 2.37 Å. Of the host's other atoms, these have drawn apart: In–O from 2.17 to 2.83 Å. Its largest moments, in μB, are 0.53 on O and 0.42 on O."}}, {"method": "HSE06", "charge": 0, "stable_for_fermi_levels_eV": null, "net_spin_μB": 2, "structure": "One Hf lies on a 6-fold site of In, with 6 O at 2.03 to 2.21 Å. A 6-fold site of In is empty, 3.18 Å from the Hf. Its largest moments, in μB, are 0.93 on O and 0.93 on O.", "energy_eV": {"HSE06": -4516.304}, "of_which_Kumagai_Oba_correction_eV": 0}, {"method": "HSE06", "charge": -1, "stable_for_fermi_levels_eV": [1.13, 1.24], "net_spin_μB": 1, "structure": "One Hf lies on a 6-fold site of In, with 6 O at 1.97 to 2.25 Å. A 6-fold site of In is empty, 3.21 Å from the Hf. Its largest moments, in μB, are 0.93 on O.", "energy_eV": {"HSE06": -4515.535}, "of_which_Kumagai_Oba_correction_eV": 0.231, "nearest_atoms": ["Hf -1.60 -0.01 0.00", "O -0.32 -1.02 -1.09", "O -0.34 1.01 1.20", "O -1.77 -1.85 1.03", "O -1.69 1.84 -1.03", "O -3.36 0.89 0.96", "O -3.33 -0.92 -1.13", "O 3.41 1.04 1.13", "O 1.62 2.10 -1.17", "O 1.57 -2.12 1.18", "O 3.46 -1.02 -1.21"], "next_state_found": {"method": "HSE06", "higher_by_eV": {"HSE06": 0.12}, "net_spin_μB": 1, "structure": "One Hf lies on a 6-fold site of In, with 6 O at 1.97 to 2.20 Å. A 6-fold site of In is empty, 3.21 Å from the Hf. Its largest moments, in μB, are 0.90 on O."}}, {"method": "HSE06", "charge": -2, "stable_for_fermi_levels_eV": [1.24, 2.98], "net_spin_μB": 0, "structure": "One Hf lies on a 6-fold site of In, with 6 O at 1.97 to 2.25 Å. A 6-fold site of In is empty, 3.20 Å from the Hf.", "energy_eV": {"HSE06": -4514.3}, "of_which_Kumagai_Oba_correction_eV": 0.697, "nearest_atoms": ["Hf 0.81 1.38 0.00", "O 1.05 -0.24 1.10", "O -0.70 0.79 -1.20", "O 2.48 0.60 -1.02", "O -0.74 2.37 1.04", "O 0.90 3.35 -0.95", "O 2.47 2.42 1.12", "O -2.67 -2.45 -1.09", "O 1.07 -2.42 -1.20", "O -2.68 -0.32 1.21", "O -0.83 -3.55 1.22"], "next_state_found": {"method": "HSE06", "higher_by_eV": {"HSE06": 0.13}, "net_spin_μB": 0, "structure": "One Hf lies on a 6-fold site of In, with 6 O at 2.01 to 2.24 Å. A 6-fold site of In is empty, 3.15 Å from the Hf."}}], "search": {"charges_tried": [-4, -3, -2, -1, 0, 1, 2], "r2SCAN_relaxations_in_the_small_cell": 348, "r2SCAN_relaxations_in_the_main_cell": 37, "HSE06_relaxations": 25}, "host_crystal": {"lattice": "relaxed in r²SCAN", "primitive_cell_Å": ["6.6339 0.0247 0.0277", "-1.6478 2.8541 0.0000", "1.6985 0.9806 8.6079"], "atoms_Å": ["Ga 1.6543 2.8578 0.0470", "In 1.6927 2.8800 5.5759", "Ga 0.0327 1.9216 2.4968", "O 1.6350 2.8467 2.2002", "O 0.0520 1.9327 0.3436", "O 6.6606 1.9428 4.4664", "O 5.0066 0.9878 6.7130", "Zn 1.6929 0.9774 8.5639", "In 5.0097 2.8923 5.5897", "Zn 3.3403 1.9285 2.5878", "O 5.0529 2.9173 2.3209", "O 3.2680 1.8868 0.2505", "O 3.3670 1.9440 4.5695", "O 1.6662 0.9620 6.5822"], "static_permittivity_in_r2SCAN_xx_yy_zz": [9.2, 9.1, 17.2], "supercells": {"small": {"atoms": 84, "nearest_image_Å": 9.9}, "main": {"atoms": 168, "nearest_image_Å": 13.2, "matrix": [[-2, -3, 1], [0, 3, -1], [-1, -3, -1]], "k_point": [0.147, 0.187, -0.292]}, "large": {"atoms": 336, "nearest_image_Å": 17.3}}}, "notes_on_the_results": {"notes_with_values_in_HSE06_unless_they_name_another_method": ["Hf_In–v_In(+1) has more of the host's atoms off their sites than at -2, so its further carriers may be held by the rearranged host as much as by the defect.", "Hf_In–v_In(0) has another spin within 0.1 eV, so its spin is undecided.", "In HSE06, for Fermi levels from 0.00 to 0.93 eV, the atoms of Hf_In–v_In are lowest at the charge +2, by up to 0.93 eV, with an atom on or near another's site. That is taken as another defect and isn't counted, so the charges that are given as stable there are only metastable. There: One O lies 0.52 Å from a 6-fold site of In, with 1 O at 1.20 Å. One Hf lies on a 6-fold site of In, with 6 O at 1.97 to 2.23 Å. A 4-fold site of O is empty, 1.70 Å from the O and 5.08 Å from the Hf. Those two atoms are 3.58 Å apart. Of the host's other atoms, these have drawn together: O–In from 3.38 to 2.32 Å. Of the host's other atoms, these have drawn apart: O–Ga from 1.94 to 2.82 Å. Its largest moments, in μB, are 1.08 on O and 0.81 on O.", "v_In(0) has more of the host's atoms off their sites than at -3, so its further carriers may be held by the rearranged host as much as by the defect.", "v_In(+1) has a state in which atoms of the host have joined or left their sites to take the further holes, which isn't counted. It would lie under the less positive charges for a Fermi level below 0.60 eV."]}, "run_times": ["search of many r²SCAN relaxations, four at a time, in the small cell, 12 runs (83 to 84 atoms): 552 to 2,908 s each on 16 vCPUs (AMD EPYC).", "r²SCAN relaxation, in the main cell, 38 runs: 82 to 596 s each on 8 vCPUs (AMD EPYC).", "HSE06 band edges, in the primitive cell (14 atoms): 20 s on 32 vCPUs (AMD EPYC).", "r²SCAN band edges, in the primitive cell, 2 runs (14 atoms): 8 to 75 s each on 32 vCPUs (AMD EPYC).", "HSE06 relaxation, in the main cell, 26 runs: 7 to 32 s each on one H100.", "r²SCAN relaxation, in the large cell: 64 s on 32 vCPUs (AMD EPYC).", "r²SCAN relaxation, in the large cell, 3 runs: 7 to 12 s each on one H100.", "PBE0 relaxation, in the main cell, 4 runs: 7 to 13 s each on one H100.", "PBE0 band edges, in the primitive cell (14 atoms): 19 s on 32 vCPUs (AMD EPYC)."]}